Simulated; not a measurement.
{"material": "amorphous Hf₈₀Lu₂₀ oxynitride with 50% N", "nominal_atomic_percent": {"Hf": 31.75, "Lu": 7.94, "N": 30.16, "O": 30.16}, "how_its_cells_were_made": "The learned potential PET-MAD-S 1.6 cooled 6 melts of about 99 atoms (starting temperature 4200 to 4500 K) at 99 to 830 K/ps, with its pressure corrected to DFT's, to 45% of their starting temperature, and then to 300 K in a few ps. VASP, in r²SCAN+rVV10 without spin, then relaxed each glass's atoms and volume at 0 K. Springs kept the hot anions from pairing. So fast a quench leaves more disorder than a real glass has, and the composition may really crystallise or unmix.", "cell": "Number 4 of 6. One cell's values scatter about the glass's.", "atoms_in_the_cell": {"Hf": 31, "Lu": 8, "N": 30, "O": 29}, "structure": {"method": "A learned potential's quench, last relaxed in r²SCAN+rVV10 by our DFT code.", "cubic_cell_side_angstrom": 10.967, "positions_angstrom": {"Hf": [[8.54, 1.56, 6.53], [8.84, 7.14, 5.94], [4.08, 5.35, 5.9], [1.55, 8.19, 5.54], [0.99, 0.39, 6.86], [4.3, 5.13, 10.75], [2.85, 7.45, 8.45], [2.02, 0.03, 9.68], [9.84, 10.56, 4.39], [4.64, 4.08, 2.67], [5.99, 3.27, 8.51], [9.12, 4.42, 4.22], [3.79, 7.47, 3.09], [9.92, 7.56, 3.02], [2.35, 2.02, 1.27], [1.6, 6.92, 0.56], [9.49, 9.57, 8.82], [4.1, 1.18, 4.08], [4.33, 8.84, 0.18], [8.52, 1.61, 9.82], [4.57, 8.87, 6.07], [9.27, 7.01, 10.9], [1.11, 2.28, 4.36], [9.09, 4.77, 8.33], [1.71, 5.11, 3.13], [7.6, 1.91, 3.43], [6.24, 10.7, 8.6], [7.34, 4.18, 0.52], [6.4, 7.3, 8.62], [1.81, 3.76, 9.26], [6.76, 9.89, 4.1]], "Lu": [[7.39, 9.38, 0.72], [10.38, 3.95, 1.05], [3.55, 2.32, 7.15], [5.31, 1.18, 0.84], [6.73, 6.65, 2.83], [10.34, 0.28, 1.27], [1.86, 10.04, 2.69], [0.74, 5.24, 6.24]], "N": [[2.99, 8.9, 4.25], [0.18, 4.14, 4.22], [1.89, 1.73, 8.39], [8.26, 0.21, 8.22], [1.37, 3.45, 0.23], [5.89, 5.22, 1.38], [2.8, 3.21, 3.36], [7.82, 0.38, 5.03], [5.59, 2.32, 3.21], [9.05, 4.99, 10.49], [8.18, 3.01, 8.17], [10.66, 9.45, 2.74], [2.46, 5.93, 9.86], [4.38, 6.91, 7.12], [8.43, 3.67, 2.35], [3.14, 5.75, 1.74], [2.56, 1.24, 5.52], [0.93, 1.25, 2.73], [6.01, 9.02, 7.52], [0.34, 10.41, 8.58], [8.41, 6.28, 4.1], [7.97, 8.1, 9.77], [2.4, 6.24, 4.66], [2.72, 8.41, 1.46], [6.83, 2.35, 10.63], [5.38, 1.39, 7.95], [5.71, 10.26, 10.58], [0.14, 6.13, 1.89], [10.46, 1.35, 5.84], [8.38, 7.62, 1.63]], "O": [[0.55, 9.92, 5.4], [5.12, 10.67, 5.02], [8.87, 10.62, 10.77], [5.03, 5.6, 4.04], [3.96, 3.71, 9.22], [5.69, 8.1, 4.46], [7.72, 6.25, 7.54], [9.42, 8.6, 7.14], [6.82, 10.87, 2.36], [9.9, 2.11, 0.12], [2.56, 4.25, 6.76], [9.28, 0.93, 2.95], [1.33, 7.03, 7.27], [3.48, 1.03, 10.75], [1.32, 0.1, 0.54], [6.22, 5.03, 9.67], [8.56, 8.88, 4.45], [2.94, 9.14, 9.64], [4.17, 3.21, 0.89], [3.67, 0.4, 2.34], [0.03, 7.83, 10.45], [8.0, 3.02, 5.11], [10.74, 7.22, 5.03], [9.56, 5.19, 6.31], [5.47, 8.24, 1.83], [0.11, 4.42, 8.3], [2.77, 9.2, 6.97], [4.84, 7.24, 10.05], [5.25, 3.92, 6.73]]}}, "density": {"method": "The volume that VASP's r²SCAN+rVV10 gave after the learned potential's quench.", "known_error": "It was 4% from the measured density (root mean square) in 45 oxide glasses and dense films.", "g_per_cm3": 9.84}, "thermal_conductivity": {"method": "Calculated by the harmonic theory of Allen and Feldman, in r²SCAN+rVV10 without spin, by our plane-wave PAW DFT code. That relaxed the cell's atoms again at its volume, to 0.003 eV/Å, and found its force constants by perturbation theory, at 500 eV and Γ. They were interpolated to 4×4×4 wavevectors, with the long-ranged forces of the Born charges. A mode's diffusivity sums its couplings to the others by the heat flux, and we gave that sum's delta function a Gaussian's standard deviation of 1.1 meV, which is four spacings of the lower half of the modes. The modes have Bose–Einstein statistics, and the structure is frozen at every temperature. Anharmonicity, the long free paths of sound waves, any electrons' heat and a film's interfaces are left out.", "known_error": "It usually reads low, and it failed its check on films. For about 55 bulk oxide glasses at room temperature, it gave a median 0.8 of the measured value, and 0.65 to 1.1 for eight in ten. About a quarter of those were measured as diffusivities, which we multiplied by our own heat capacities. For 19 oxide and nitride films the median was 0.8 too, but that range was 0.5 to 1.6, and it predicted the changes between one laboratory's films no better than assuming none. In–Zn and In–Ga–Zn oxides read 0.45 to 0.75, and no oxide of Hf or Zr could be checked. Other temperatures are nearly unchecked, and the cold values can be much lower still, as Si₃N₄'s was at 100 K.", "at_300_k_w_per_m_k": 0.757, "along_x_y_and_z_at_300_k_w_per_m_k": [0.8, 0.716, 0.753], "by_temperature_w_per_m_k": {"100 K": 0.418, "150 K": 0.541, "200 K": 0.635, "250 K": 0.705, "300 K": 0.757, "400 K": 0.822, "500 K": 0.859, "600 K": 0.881}}, "dielectric_response": {"method": "Perturbation theory in r²SCAN+rVV10 by our DFT code, on a shifted 2×2×2 mesh, with the ions' part from the harmonic modes at Γ. One soft mode can dominate that part in a cell.", "known_error": "These weren't themselves checked against measurements. In 356 oxide cells both constants were a median 2% above those of a method in VASP, whose static constant erred by about 25% against measured oxides. That one was 1.6 to 1.8 times too high for five of nine films with much La or Zr, and only 0.4 to 0.6 of the four highest measured constants, those of Nb₂O₅, SrTa₂O₆, LaLuO₃ and a bismuth borate.", "electronic_dielectric_constant": 5.73, "static_dielectric_constant": 21.4, "mean_born_charges_e": {"Hf": 4.68, "Lu": 3.72, "N": -3.25, "O": -2.67}}, "notes_on_the_results": {"remarks": ["3 of the 6 melts showed Bragg peaks at first, and ended amorphous only when cooled again, faster."]}, "run_times": ["r²SCAN+rVV10 relaxation, perturbation theory with a field and Allen–Feldman sums in our DFT code (98 atoms): 957 s on 16 vCPUs (AMD EPYC)."]}